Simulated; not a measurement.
{"property": "binding of a point defect to a dislocation", "host": "InP", "host_structure": "zinc-blende", "dislocation": "30° Shockley partial", "burgers_vector": "1/6⟨112⟩, 2.41 Å long", "line": "⟨110⟩", "glide_plane": "{111}", "core": "In core", "form": "glide set, with its core atoms paired along the line", "defect": "N in place of P", "series": ["Substitutes for P, and its vacancy, at the 30° Shockley partial (In core) in InP, by defect", "N in place of P at the dislocations of InP, by dislocation"], "definition": "The defect's energy in the perfect crystal less that at its best place found at the core, each over the same cell without it, so that a positive value means attraction. The defect is defined by the atoms added and removed, and may take any shape. The main value has the Fermi level 65% of the way up each method's own gap, which is about as near to the middle as the clean cores stay neutral in HSE06, and on each side the charge that HSE06 makes stable there, among those found. The cores' own bands keep their filling.", "cell": "A periodic cell of 576 atoms, 16.7 Å long along the line, has two straight dislocations of opposite sign, joined by a ribbon of intrinsic stacking fault. Each lies 20 Å from the nearest other, and the cell was strained to cancel its mean stress, except along the line. The two cores are chemically unlike, and can carry opposite charges, which shifts each one's electrostatic potential. One dislocation takes the defect.", "method": "Plane-wave PAW DFT in our DFT code, at 0 K, with no vibrations or spin–orbit coupling. Every run has a cutoff of 330 eV (the middle of its fade, and below the program's default for many elements) and Gaussian smearing of 0.01 eV. r²SCAN relaxed the structures, at its own lattice. The values in HSE06 and a dielectric-dependent r²SCAN hybrid (10.3% exact exchange, which is 1/ε∞ in r²SCAN) are single points on those. Each supercell's energy follows our DFT code's search for lower electronic states, magnetic ones included. The reference is a perfect supercell of 576 atoms with the same length along the line. Forces are under 0.02 eV/Å, at the k-point (¼, ¼, ¼). Charged cells have Kumagai and Oba's correction, with r²SCAN's static permittivity (a mean of 12.7), and the two cells are aligned by the potential at the atoms farthest from the cores. A charge counts only where our own test finds its carriers bound to the defect, and not spread through the cell or along a core. A carrier that only a hybrid's own relaxation would trap is missed.", "search": "At the core the learned potential PET-MAD made 68 relaxations, from unlike sites and from random leaps. At each charge of the main search another learned potential relaxed 48 starts. DFT relaxed 28 structures: the lowest of those and some sites picked for their strain or bonding, and at other charges its own lowest and some with a bond opened. The perfect crystal was searched likewise, with 5 in DFT.", "known_errors": "This kind of calculation missed its small check against measurements. In Si, r²SCAN binds neutral O 44% and neutral B 90% more strongly than measured, and neutral Au 53% more weakly, though measurements average over sites. A weaker check of sites, mostly against images of nitride alloys, passed with 9 of 10: in eight cases in GaN, AlN and diamond (four from one experiment) r²SCAN puts the solute on the observed side of the core, as its size alone would, and in GaN it picks the dislocation that gathers more Al, but not the one that gathers more Mg. Binding energies in other hosts, and the charge levels, are unchecked. In 15 repeats, a cell with 1.8 times the atoms changed r²SCAN's binding by 0.025 eV (3%) on average, and by up to 0.08 eV (20%) for a charged dopant in GaAs. In 5, a longer line changed it by 0.016 eV (1%) on average. In 29 random cases, two searches from different seeds, one twice as wide and neither with exchanges of atoms, gave main values within 0.05 eV in 25. For a vacancy and an interstitial in SiC they differed by 0.6 and 0.7 eV (19 and 66%). In 6 cases the energy at some charge differed by over 0.1 eV, so the other charges and the levels are less sure. On 67 bindings in 14 semiconductors, r²SCAN in VASP differed by 0.024 eV (2%) on average, and at most by 0.18 eV (43%), for Cu in InP. That leaves out five in which VASP ended in another spin state, and those in which it gave no value. In 58 tests of r²SCAN, PBEsol and RPBE on small cells, these settings gave forces within 0.5% of those at 600 eV with the default cores.", "charge": {"at_the_core": 0, "in_the_perfect_crystal": 0}, "binding_energy_eV": {"r²SCAN": 0.35, "HSE06": 0.38, "dielectric-dependent r²SCAN hybrid": 0.37}, "agreement": "All find attraction. They span 0.03 eV, or 8% of their mean size.", "by_charge": {"+3": {"r²SCAN at the core": "4 In at 2.19–2.25 Å, 1.0 μB, but not stable while the clean core is neutral, so the core itself may hold these carriers", "r²SCAN in the perfect crystal": "not calculated"}, "+2": {"r²SCAN at the core": "4 In at 2.18–2.25 Å, 0.0 μB, but not stable while the clean core is neutral, so the core itself may hold these carriers", "r²SCAN in the perfect crystal": "leaves holes in a band"}, "+1": {"r²SCAN at the core": "4 In at 2.19–2.25 Å, 1.0 μB, but not stable while the clean core is neutral, so the core itself may hold these carriers", "r²SCAN in the perfect crystal": "not calculated"}, "0": {"r²SCAN at the core": "4 In at 2.19–2.25 Å, 0.0 μB", "r²SCAN in the perfect crystal": "4 In at 2.25 Å, 0.0 μB", "binding_eV": {"r²SCAN": 0.35, "HSE06": 0.38}}, "−1": {"r²SCAN at the core": "not calculated", "r²SCAN in the perfect crystal": "4 In at 2.24 Å, 0.9 μB, and metastable, as freeing carriers to a band gains 0.40 eV"}, "−2": {"r²SCAN at the core": "leaves electrons in a band", "r²SCAN in the perfect crystal": "leaves electrons in a band"}}, "charge_levels": {"about": "Transitions between the charges that count, in eV above the perfect crystal's valence edge, so with no shallow, hydrogen-like ones. HSE06 has only the charges that r²SCAN makes stable, or nearly so, in or near its gap, at the core or in the crystal. The core's are given only within the window in which the clean core stays neutral, as judged by the clean array's bands and by opening a bond to trap two carriers.", "r²SCAN": {"crystal's_gap": 1.03, "in_the_perfect_crystal": "none found", "window": [0.56, 1.01], "at_the_core": "none found", "binding_eV_with_the_Fermi_level_at_the_window's_ends": [0.37, 0.35]}, "HSE06": {"crystal's_gap": 1.36, "in_the_perfect_crystal": "none found", "window": [0.83, 1.33], "at_the_core": "none found", "binding_eV_with_the_Fermi_level_at_the_window's_ends": [0.39, 0.38]}}, "by_place": {"about": "r²SCAN's binding at each unlike place that it relaxed, with the charge 0 there and in the perfect crystal.", "columns": ["x from the core's middle (Å)", "y", "the clean site's volume (% over the crystal's)", "nearest atoms", "binding (eV)"], "rows": [[0.1, 3.3, -0.6, "4 In at 2.19–2.25 Å", 0.35], [0.1, 3.3, 0.0, "4 In at 2.20–2.26 Å", 0.33], [-2.2, -0.3, -0.8, "4 In at 2.22–2.24 Å", 0.25], [-1.1, 6.6, -2.0, "4 In at 2.22–2.24 Å", 0.24], [2.4, -0.3, 0.0, "4 In at 2.22–2.25 Å", 0.2], [9.2, -10.6, 0.0, "4 In at 2.24–2.25 Å", 0.0, "between the dislocations"], [2.2, -0.3, 7.3, "4 In at 2.23–2.30 Å", -0.21], [-0.5, -3.6, 3.9, "4 In at 2.23–2.34 Å", -0.47], [0.1, 3.4, -0.6, "4 In at 2.15–2.32 Å", -0.64], [0.1, 3.3, -0.6, "4 In at 2.18–2.27 Å", -0.8]]}, "structures_in_r²SCAN": {"about": "Of the main states. Atoms are given in Å from the guest, with z along the line, and at the core y normal to {111}. The crystal's nearest neighbours are 2.56 Å apart. A Löwdin charge depends on its basis, and suits only a comparison of the two places.", "clean_core": {"period_ang": 8.35, "in_8.35_ang_of_line": {"rings_of_3_4_5_or_7_atoms": {"5": 3}, "atoms_without_their_four_usual_neighbours": {"In bonded to 1 In and 3 P": 2}}, "shortest_and_longest_bonds_ang": {"In–P": [2.51, 2.65], "In–In": [2.8, 2.8]}, "least_and_greatest_bond_angle_deg": [89, 128]}, "at_the_core": {"ang_from_the_core's_middle": 3.3, "side": "the extra half-plane's (compressed)", "clean_site's_Voronoi_volume_percent_over_the_crystal's": -0.6, "clean_site's_neighbours": {"In": 4}, "electron's_potential_energy_at_the_clean_site_over_the_far_atoms'_eV": 0.38, "nearest_atoms": "4 In at 2.19–2.25 Å", "ang_off_its_site": 0.07, "host_atoms_that_moved_over_0.3_bonds": 0, "Lowdin_charge_e": -0.82, "moment_added_to_the_cell_muB": 0.0, "atoms": ["N 0.00 0.00 0.00", "In -1.01 0.62 -1.84", "In 2.11 0.63 -0.18", "In -1.02 0.74 1.86", "In -0.01 -2.19 0.55", "P 3.47 -0.21 1.81", "P -3.44 -0.18 -1.90", "P -1.15 3.20 -2.08", "P 2.38 3.20 -0.17", "P -1.16 3.28 2.02", "P 2.02 -3.48 -0.48", "P -3.42 -0.19 2.19", "P 0.02 0.00 4.09", "P 0.03 -0.09 -4.10", "P 3.48 -0.16 -2.26", "In 0.06 -2.44 3.37", "P -2.18 -3.54 0.23"]}, "in_the_perfect_crystal": {"nearest_atoms": "4 In at 2.25 Å", "ang_off_its_site": 0.0, "host_atoms_that_moved_over_0.3_bonds": 0, "Lowdin_charge_e": -0.81, "moment_added_to_the_cell_muB": 0.0, "relaxation_volume_from_the_cell's_pressure_ang3": -25.2, "atoms": ["N 0.00 0.00 0.00", "In 0.00 -2.25 0.00", "In 2.12 0.75 0.00", "In -1.06 0.75 1.84", "In -1.06 0.75 -1.84", "P -1.18 3.33 -2.04", "P -1.18 3.33 2.04", "P 1.18 -3.33 -2.04", "P -3.53 0.00 -2.04", "P -3.53 0.00 2.04", "P 3.53 0.00 -2.04", "P 3.53 0.00 2.04", "P 1.18 -3.33 2.04", "P 2.36 3.33 0.00", "P -2.35 -3.33 0.00", "P 0.00 0.00 4.09", "P 0.00 0.00 -4.09"]}}, "run_times": ["r²SCAN relaxation of the host alone in the dipole's cell, with a search for lower electronic states, in our DFT code (576 atoms): 53 s on one H100.", "a search of a defect's sites and shapes, with the learned potential PET-MAD, 2 runs (576 atoms): 343 to 381 s each on 16 vCPUs (AMD EPYC).", "r²SCAN relaxation of the defect in the dipole's cell, with a search for lower electronic states, in our DFT code, 28 runs (576 atoms): 50 to 415 s each on one H100.", "relaxations with a learned potential, and not DFT, 9 runs (576 atoms): 3 to 18 s each on one shared H100.", "r²SCAN relaxation of the host after the guest has left, in the dipole's cell, with a search for lower electronic states, in our DFT code, 2 runs (576 atoms): 77 to 79 s each on one H100.", "HSE06 single point of the defect in the dipole's cell, with a search for lower electronic states, in our DFT code, 5 runs (576 atoms): 129 to 137 s each on one H100.", "HSE06 single point of the host alone in the dipole's cell, with a search for lower electronic states, in our DFT code (576 atoms): 116 s on one H100.", "r²SCAN relaxation of carriers that the clean core traps, in the dipole's cell, with a search for lower electronic states, in our DFT code, 2 runs (576 atoms): 49 to 128 s each on one H200.", "HSE06 single point of carriers that the clean core traps, in the dipole's cell, with a search for lower electronic states, in our DFT code (576 atoms): 108 s on one H200.", "dielectric-dependent r²SCAN hybrid single point of the defect in the dipole's cell, with a search for lower electronic states, in our DFT code (576 atoms): 168 s on one H100.", "dielectric-dependent r²SCAN hybrid single point of the host alone in the dipole's cell, with a search for lower electronic states, in our DFT code (576 atoms): 146 s on one H200.", "r²SCAN relaxation of the host alone in the perfect supercell, with a search for lower electronic states, in our DFT code (576 atoms): 46 s on one H100.", "r²SCAN relaxation of the defect in the perfect supercell, with a search for lower electronic states, in our DFT code, 5 runs (576 atoms): 49 to 78 s each on one H100.", "HSE06 single point of the defect in the perfect supercell, with a search for lower electronic states, in our DFT code (576 atoms): 132 s on one H100.", "HSE06 single point of the host alone in the perfect supercell, with a search for lower electronic states, in our DFT code (576 atoms): 111 s on one H200.", "dielectric-dependent r²SCAN hybrid single point of the defect in the perfect supercell, with a search for lower electronic states, in our DFT code (576 atoms): 168 s on one H100.", "dielectric-dependent r²SCAN hybrid single point of the host alone in the perfect supercell, with a search for lower electronic states, in our DFT code (576 atoms): 148 s on one H200."]}